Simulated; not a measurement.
{"formula": "SbCl5", "space_group": "P2_1/c", "property": "electric field gradients and quadrupole couplings", "method": {"name": "r²SCAN+rVV10", "program": "dft", "known_error": "In our tests on 74 crystals, 83 quadrupole couplings of various elements lay typically 10% from the measured ones, and within 25% four times in five, though small ones can be far off."}, "notes": ["The gradients are for atoms at rest. Vzz is the tensor's principal value of largest size. A coupling is the size of eQVzz/h, for the isotope's tabulated quadrupole moment Q (Stone, IAEA, INDC(NDS)-0833, 2021). A site's number counts its element's sites in the structure's order.", "Spin–orbit coupling is left out, which can move the gradients at and beside Sb. In our tests it moved some heavy elements' by next to nothing, and Bi's in Bi₂Se₃ by over half.", "The remaining notes are on the crystal's structure and ground state.", "In a crystal of molecules, the gap in r²SCAN+rVV10 was typically 35 to 45% narrower than by G₀W₀ in our tests."], "caution": "Some of these results are doubtful; see the notes after them.", "structure": {"cell": {"a": 9.493, "b": 11.783, "c": 12.185, "beta": 108.48}, "sites": [["Sb", "4e", 0.1237, 0.1318, 0.3142], ["Sb", "4e", 0.3172, 0.6288, 0.2961], ["Cl", "4e", 0.0934, 0.5144, 0.1611], ["Cl", "4e", 0.0995, 0.2458, 0.4641], ["Cl", "4e", 0.0967, 0.7468, 0.3201], ["Cl", "4e", 0.1044, 0.0182, 0.1526], ["Cl", "4e", 0.2892, 0.2443, 0.7721], ["Cl", "4e", 0.29, 0.5175, 0.4464], ["Cl", "4e", 0.289, 0.0086, 0.4407], ["Cl", "4e", 0.2957, 0.7429, 0.1352], ["Cl", "4e", 0.4771, 0.5015, 0.2511], ["Cl", "4e", 0.4849, 0.7507, 0.4209]], "relaxed_in": "r²SCAN+rVV10", "starting_structure": "a measured one from the Crystallography Open Database"}, "values": {"sites": {"Sb1": {"Vzz_1e21_V_per_m2": -9.36, "asymmetry": 0.85, "isotope": "121Sb", "quadrupole_coupling_size_MHz": 123, "highest_NQR_line_MHz": 33.3}, "Sb2": {"Vzz_1e21_V_per_m2": -10.1, "asymmetry": 0.86, "isotope": "121Sb", "quadrupole_coupling_size_MHz": 132, "highest_NQR_line_MHz": 35.8}, "Cl1": {"Vzz_1e21_V_per_m2": -18.8, "asymmetry": 0.46, "Vzz_axis": "at 90° to its shortest bond (to Sb)", "isotope": "35Cl", "quadrupole_coupling_size_MHz": 37.1, "highest_NQR_line_MHz": 19.2}, "Cl2": {"Vzz_1e21_V_per_m2": 29.8, "asymmetry": 0.0, "Vzz_axis": "towards a neighbouring Sb", "isotope": "35Cl", "quadrupole_coupling_size_MHz": 58.8, "highest_NQR_line_MHz": 29.4}, "Cl3": {"Vzz_1e21_V_per_m2": -18.9, "asymmetry": 0.46, "Vzz_axis": "at 90° to its shortest bond (to Sb)", "isotope": "35Cl", "quadrupole_coupling_size_MHz": 37.3, "highest_NQR_line_MHz": 19.3}, "Cl4": {"Vzz_1e21_V_per_m2": 29.5, "asymmetry": 0.01, "Vzz_axis": "towards a neighbouring Sb", "isotope": "35Cl", "quadrupole_coupling_size_MHz": 58.3, "highest_NQR_line_MHz": 29.2}, "Cl5": {"Vzz_1e21_V_per_m2": 28.0, "asymmetry": 0.11, "Vzz_axis": "towards a neighbouring Sb", "isotope": "35Cl", "quadrupole_coupling_size_MHz": 55.2, "highest_NQR_line_MHz": 27.7}, "Cl6": {"Vzz_1e21_V_per_m2": 30.2, "asymmetry": 0.01, "Vzz_axis": "towards a neighbouring Sb", "isotope": "35Cl", "quadrupole_coupling_size_MHz": 59.7, "highest_NQR_line_MHz": 29.9}, "Cl7": {"Vzz_1e21_V_per_m2": 27.3, "asymmetry": 0.1, "Vzz_axis": "towards a neighbouring Sb", "isotope": "35Cl", "quadrupole_coupling_size_MHz": 53.9, "highest_NQR_line_MHz": 27.0}, "Cl8": {"Vzz_1e21_V_per_m2": 30.2, "asymmetry": 0.01, "Vzz_axis": "towards a neighbouring Sb", "isotope": "35Cl", "quadrupole_coupling_size_MHz": 59.6, "highest_NQR_line_MHz": 29.8}, "Cl9": {"Vzz_1e21_V_per_m2": 27.9, "asymmetry": 0.1, "Vzz_axis": "towards a neighbouring Sb", "isotope": "35Cl", "quadrupole_coupling_size_MHz": 55.1, "highest_NQR_line_MHz": 27.6}, "Cl10": {"Vzz_1e21_V_per_m2": 27.8, "asymmetry": 0.1, "Vzz_axis": "towards a neighbouring Sb", "isotope": "35Cl", "quadrupole_coupling_size_MHz": 55.0, "highest_NQR_line_MHz": 27.5}}}, "ground_state": {"method": "r²SCAN+rVV10", "program": "dft", "energy_above_hull_meV_per_atom": 0, "magnetic_order": "none"}, "notes_on_the_results": {"notes": ["By Löwdin's projections, Cl2's p orbital along the axis of Vzz holds 1.45 electrons, and the two across it 1.94 each on average; Cl6's p orbital along the axis of Vzz holds 1.44 electrons, and the two across it 1.94 each on average; Cl8's p orbital along the axis of Vzz holds 1.44 electrons, and the two across it 1.94 each on average. These counts move charge from anions to cations, so they compare only between sites with like neighbours, and to about 0.03 electron. In our tests such counts followed large changes of a gradient, but not always those of about 10%.", "Where the asymmetry is near 1, Vzz's sign and axis say little.", "The remaining notes are on the crystal's structure and ground state.", "Only estimates put some other structures of this formula higher, so one may still be lower. They rest partly on a stored DFT result in the DFT code's r²SCAN+D4, shifted by a fit to the scale of the DFT code's r²SCAN+rVV10, and partly on a structure that a learned potential relaxed, and DFT didn't."]}, "run_times": {"this_property": ["r²SCAN+rVV10 single point with electric field gradients (48 atoms, 36 k-points): 46 s on 16 vCPUs (Intel Xeon).", "r²SCAN+rVV10 single point (48 atoms, 36 k-points): 1.7 min on 16 vCPUs (Intel Xeon).", "Together these used 40 vCPU-minutes."]}}